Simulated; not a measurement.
{"formula": "Ti2FePdCu2Al2", "space_group": "P-4m2", "property": "altermagnetism and spin splitting", "method": {"name": "r²SCAN", "program": "dft", "known_error": "Its classing of a given order agreed with a second analysis for all 137 antiferromagnets in our tests, so it is as sure as the calculated order and structure."}, "notes": ["In the calculated order, spins are opposed in all of the Fe–Fe pairs at 4.24 Å and in none at 6.00 Å. The real crystal's pattern can be another.", "The remaining notes are on the crystal's structure and ground state.", "r²SCAN puts the magnetic metals Cr, Fe and Co too low in energy beside many of their compounds, so one that has been made can seem unstable, most of all where that element is among its competing phases.", "r²SCAN can give a metal moments that are too large, or that the real one lacks, and can choose the wrong order."], "structure": {"cell": {"a": 4.243, "c": 6.093}, "sites": [["Ti", "2g", 0, 0.5, 0.2396], ["Fe", "1a", 0, 0, 0], ["Pd", "1c", 0.5, 0.5, 0.5], ["Cu", "1b", 0.5, 0.5, 0], ["Cu", "1d", 0, 0, 0.5], ["Al", "2g", 0, 0.5, 0.759]], "relaxed_in": "r²SCAN", "starting_structure": "a calculated one from the Open Quantum Materials Database"}, "values": {"is_altermagnet": false, "largest_spin_moment_within_a_sphere_μB": 1.93}, "ground_state": {"method": "r²SCAN", "program": "dft", "energy_above_hull_meV_per_atom": 11, "magnetic_order": "antiferromagnetic"}, "notes_on_the_results": {"notes": ["It isn't an altermagnet, since a translation takes one spin's atoms to the other's, which makes the two spins' bands the same at every k-point. None of the orders that were searched is one."]}}